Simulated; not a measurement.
{"formula": "CoNiZnGe", "space_group": "F-43m", "property": "optical response and colour of a metal", "method": {"name": "r²SCAN", "program": "dft", "known_error": "In our tests on 21 metals, its reflectance near 633 nm missed the measured one by 4 percentage points in the median, but by 19 to 28 in copper, TiN and AuAl₂, and in an earlier test by 38 in VN."}, "notes": ["The spectrum is that of independent particles, without local fields or spin–orbit coupling. The free electrons' damping isn't calculated, but taken as 0.1 eV. The transitions between bands are smeared by 0.1 eV, and their lifetimes, which would smooth peaks and dips, are left out.", "A reflectance is a flat surface's at normal incidence, and the colour is that of its mirror reflection in daylight. They and ε are means over polarisations. The film is free-standing and has that mean ε, and the sunlight is AM1.5G. The sphere is far smaller than the wavelength, and a value for a range is a mean over photon energy. The dip is the lowest clear local minimum from 390 to 750 nm, and its place is only rough.", "These are the figures of the magnetic order that is given, and can change much with that order. The plasma energy and colour can be far off if the moments are false.", "The lowest plasmon is taken as the first energy at which ε₁ rises through zero with an ε₂ under 2, or under 5 if that zero is sharp. The strongest peak of energy loss can lie far higher. Over 8 eV ε₁ often grazes zero, so the plasmon can be many eV wide, and another zero could have counted. Its energy hasn't been tested against measurement.", "The remaining notes are on the crystal's structure and ground state.", "r²SCAN puts the magnetic metals Cr, Fe and Co too low in energy beside many of their compounds, so one that has been made can seem unstable, most of all where that element is among its competing phases.", "r²SCAN can give a metal moments that are too large, or that the real one lacks, and can choose the wrong order."], "structure": {"cell": {"a": 5.742}, "sites": [["Co", "4a", 0, 0, 0], ["Ni", "4b", 0.5, 0.5, 0.5], ["Zn", "4c", 0.25, 0.25, 0.25], ["Ge", "4d", 0.75, 0.75, 0.75]], "relaxed_in": "r²SCAN", "starting_structure": "a calculated one from the Alexandria database"}, "values": {"unscreened_plasma_energy_of_free_electrons_eV": 6.14, "lowest_plasmon_eV": 18.73, "interband_onset_eV": null, "reflectance_percent": {"450 nm": 47, "550 nm": 46, "633 nm": 46, "650 nm": 46}, "permittivity_at_633_nm": {"ε1": 2.3, "ε2": 15}, "dip_in_reflectance": {"wavelength_nm": 720, "reflectance_percent": 44}, "interband_ε2": {"0.5 eV": 8.5, "0.75 eV": 7.8, "1 eV": 10, "1.25 eV": 11, "1.5 eV": 11, "2 eV": 14, "3 eV": 12, "5 eV": 8.9}, "colour_CIELAB": {"L*": 73, "a*": -1, "b*": -1, "C*": 2}, "sunlight_absorbed_by_an_opaque_piece_percent": 44, "daylight_through_a_10_nm_film_percent": 29, "absorption_of_a_small_sphere_in_water_um2_per_um3": {"400 to 700 nm": 17, "700 to 1350 nm": 9.2}, "mean_interband_ε2_from_800_to_2500_nm": 9.7}, "ground_state": {"method": "r²SCAN", "program": "dft", "energy_above_hull_meV_per_atom": 51, "magnetic_order": "ferromagnetic"}, "notes_on_the_results": {"notes": ["The mean ε₁ first rises through zero at 1.56 eV, but with an ε₂ of 13 that is too damped to count as a plasmon. The lowest zero that is sharp, or has little loss, is the plasmon at 18.73 eV.", "Up to 8 eV, the mean ε₂ of the transitions between bands has local peaks of 15 at 2.4 eV, 12 at 4.6 eV and 18 at 6.2 eV. It is already over 1 at 0.3 eV, the lowest energy that is looked at, so no onset is given. A clear window, in which it stays under 1 just above the plasmon, is looked for only where the plasmon lies under 5 eV.", "Between 0.5 and 5 eV, a small sphere of it in water absorbs with its most prominent peak at 3.44 eV, where its cross-section for each volume is 36 μm² per μm³ and ε is 0.78 + 8.0i. The sphere's plasmon needs ε₁ near −3.5 and a small ε₂.", "The remaining notes are on the crystal's structure and ground state.", "The crystal's relaxation began in space group I-4m2 with 4 atoms in the primitive cell, and ended within 0.03 Å of the higher symmetry of space group F-43m."]}, "run_times": {"this_property": ["r²SCAN single point with independent-particle optics (4 atoms, 16×16×16 k-mesh, 59 bands, k·p interpolation between the k-points, spin-polarised): 78 s on 4 vCPUs (AMD EPYC)."]}}